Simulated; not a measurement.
{"formula": "In13Sn3", "space_group": "Amm2", "property": "Bader charges", "method": {"name": "r²SCAN, with Bader's analysis of the density", "program": "our DFT code", "known_error": "In our tests on over 100 crystals, our DFT code's and VASP's mean charges of an element differed by 0.01 e in the median, and by about 0.3 e at most, in perchlorates, where our DFT code's match a calculation with all the electrons."}, "notes": ["Sites are numbered by element in the order of the structure's list, and are given only where an element's atoms differ by 0.05 e or more.", "A Bader charge is not an oxidation state: in a salt it's usually smaller, and in an alloy it also counts how the atoms share the space.", "Our own script averages the atoms' charges, and gives any maximum of the density on a bond between two like atoms of a non-metal or metalloid to those atoms.", "Electrons between the atoms, as in an electride, count as an atom's unless the density has a maximum there.", "The values leave out spin–orbit coupling.", "The remaining notes are on the crystal's structure and ground state.", "r²SCAN puts grey tin, the reference for Sn, about 0.1 eV per atom too far below white tin, the metal (against the real difference in Mehl et al., arXiv:2010.07168). So a metal's formation energy can be about 0.1 eV too high for each Sn atom, as our fit to measured intermetallics also finds, with a wide scatter. That changes its energy above the hull only where elemental Sn is a competing phase."], "caution": "The crystal's structure or ground state is in some doubt; see the notes after the results.", "structure": {"cell": {"a": 8.484, "b": 10.662, "c": 9.464}, "sites": [["In", "2a", 0, 0, 0.0396], ["In", "2a", 0, 0, 0.4994], ["In", "2b", 0.5, 0, 1], ["In", "4c", 0.2695, 0, 0.2711], ["In", "4d", 0, 0.2569, 0.2077], ["In", "4e", 0.5, 0.2591, 0.7072], ["In", "8f", 0.2513, 0.2503, 0.9583], ["Sn", "2b", 0.5, 0, 0.5493], ["Sn", "4c", 0.2306, 0, 0.7752]], "relaxed_in": "r²SCAN", "starting_structure": "a calculated one from the Alexandria database"}, "values": {"mean_charges_e": {"In": 0.03, "Sn": -0.15}, "charges_of_unlike_sites_e": {"In1": 0.05, "In2": 0.07, "In3": 0.05, "In4": 0.03, "In5": 0.03, "In6": 0.02, "In7": 0.03}, "mean_basin_volumes_Å3": {"In": 26.3, "Sn": 28.7}}, "ground_state": {"method": "r²SCAN", "program": "our DFT code", "energy_above_hull_meV_per_atom": 51, "magnetic_order": "none"}, "notes_on_the_results": {"notes": ["The remaining notes are on the crystal's structure and ground state.", "The crystal's relaxation moved far from the starting structure."]}, "run_times": {"this_property": ["Our DFT code, r²SCAN single point with Bader charges (16 atoms, 200 k-points): 18 s on 16 vCPUs (AMD EPYC)."]}}